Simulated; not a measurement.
{"formula": "Sr3AsN", "space_group": "Pnma", "property": "surface energy and band edges", "of": {"face": "(1 2 1)", "termination": "Sr (out of 4 Sr), with 3 Sr (out of 4 Sr) at 0.43 Å and Sr at 1.43 Å beneath it as cut"}, "method": {"name": "r²SCAN+rVV10 on a slab, with HSE06 for the band edges that are marked so", "program": "our DFT code", "known_error": "In our tests on ten faces, ionisation energies were on average 0.4 eV off in HSE06 and 0.8 in r²SCAN, and up to 1.1 and 1.7 too low (MgO), and seven faces' affinities 0.3 and 0.4 eV off on average, and up to 0.9 and 1.2; the surface energy is untested."}, "notes": ["The band edges are the crystal's own, and leave out the face's states in the gap.", "The cut isn't flat, but goes round some atoms.", "The slab is bare and stoichiometric. A learned potential (PET-OMat) chose its cut and starting positions, from which r²SCAN+rVV10 relaxed it, with its middle held. A reconstruction may have been missed.", "The remaining notes are on the crystal's structure and ground state.", "The gap in r²SCAN+rVV10 is typically 20 to 30% too narrow, by our tests."], "caution": "Some of these results are doubtful; see the notes after them.", "structure": {"cell": {"a": 7.204, "b": 10.139, "c": 7.126}, "sites": [["Sr", "4c", 0.0159, 0.25, 0.0636], ["Sr", "8d", 0.21, 0.0336, 0.7096], ["As", "4c", 0.4642, 0.25, 0.9929], ["N", "4a", 0, 0, 0]], "relaxed_in": "r²SCAN+rVV10", "starting_structure": "a calculated one from the Open Quantum Materials Database", "slab": {"atoms": 100, "thickness_A": 17.9, "surface_cell": {"a": 10.13, "b": 14.33, "gamma": 90.4}}}, "values": {"surface_energy_J_per_m2": 0.92, "ionisation_energy_eV": 1.84, "electron_affinity_eV": 0.74, "ionisation_energy_hse06_eV": 1.78, "electron_affinity_hse06_eV": 0.17, "gap_at_face_eV": 0.08, "empty_surface_states_below_conduction_bottom_eV": 1.02, "tensile_surface_stress_averaged_over_directions_N_per_m": 0.4, "outer_atoms_move_out_from_slab_middle_A": {"Sr": -0.23}}, "ground_state": {"method": "r²SCAN+rVV10", "program": "our DFT code", "energy_above_hull_meV_per_atom": 0, "magnetic_order": "none"}, "notes_on_the_results": {"notes": ["HSE06 was run on a mesh that is coarse for a slab with no gap, so its band edges are less sure.", "HSE06 changes the step in potential across the face by 0.5 eV, far more than usual, so its band edges are less sure.", "The surface stress isn't converged with thickness: a thinner slab gives 0.7 N/m.", "The cut breaks 8.3 Sr–As (3.17 to 3.50 Å) and 5.5 Sr–N (2.58 to 2.59 Å) bonds per nm², besides 4.1 Sr–As (3.98 to 4.01 Å) contacts, for the two new faces together.", "Another cut of this face gives 0.82 J/m².", "The remaining notes are on the crystal's structure and ground state.", "An estimate puts this formula's other structure higher. It rests on a stored DFT result in VASP's r²SCAN+rVV10, shifted by a fit to the scale of our DFT code's r²SCAN+rVV10. Only the shift depends on a structure that a learned potential relaxed."]}, "run_times": {"this_property": ["The learned potential PET-OMat, first guess at the structure, which DFT may not use (20 atoms): 14 s on 4 vCPUs (AMD EPYC).", "The learned potential PET-OMat, screening and relaxations of candidate slabs, 4 runs (at most 128 atoms): from 88 s (1 face) to 8.2 min (12 faces) on 16 vCPUs (AMD EPYC), summing to 13 min.", "Our DFT code, r²SCAN+rVV10 relaxation in a fixed cell, 8 runs (cell with vacuum): from 46 s (60 atoms, 4 k-points, 6 steps) to 10 min (100 atoms, 12 k-points, 6 steps) on 16 vCPUs, summing to 22 min.", "Our DFT code, r²SCAN+rVV10 single point, 17 runs: from 6 s (20 atoms, 60 k-points) to 8.6 min (100 atoms, 24 k-points, cell with vacuum) on 16 vCPUs, summing to 30 min.", "Our DFT code, r²SCAN+rVV10 single point (20 atoms, 3×3×3 k-mesh): 15 s on 4 vCPUs (Intel Xeon).", "Our DFT code, r²SCAN+rVV10 single point with band energies, 3 runs (bands at 14 k-points, cell with vacuum): from 2.1 min (60 atoms, 12 k-points) to 10 min (100 atoms, 24 k-points) on 16 vCPUs (Intel Xeon), summing to 18 min.", "Our DFT code, r²SCAN+rVV10 single point with band energies, 2 runs (20 atoms, bands at 1 k-point): 14 s (18 k-points) and 22 s (32 k-points) on 4 vCPUs (Intel Xeon).", "Our DFT code, HSE06 single point (20 atoms, 32 k-points): 24 s on 32 vCPUs (AMD EPYC).", "Our DFT code, HSE06 single point, 3 runs (cell with vacuum): from 2.8 min (40 atoms, 6 k-points) to 8.6 min (60 atoms, 4 k-points) on 16 vCPUs (Intel Xeon), summing to 18 min.", "Together these used 27 vCPU-hours.", "These runs were for 5 cuts of its faces together."]}}